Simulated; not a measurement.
{"material": "amorphous AlTaO₄ on InGaSb₂", "family": "amorphous insulators on silicon, germanium and other cubic channels", "design": {"channel": "InGaSb2", "host": "Ta", "guest": "Al", "share": 0.5, "nitrogen": 0}, "what": "one periodic stack of amorphous AlTaO₄ and InGaSb₂(001), with two interfaces", "formula": "Al29Ga24In24Ta29O128Sb40", "method": "A stack is periodic, with two abrupt interfaces on InGaSb₂(001), and has no native oxide, interlayer, hydrogen or fixed charge. Both of the channel's faces end in Ga and In. The insulator has just enough extra anions to take the electrons of the faces' cut bonds. The channel is an unstrained, ordered cell of eight atoms, and not a random alloy. The insulator was melted and quenched between the faces by the learned potential PET-MAD, with every mass set to 25 u, under restraints that keep the channel whole, its back bonds free of anions, the anions apart and the film unpolarised. Then r²SCAN relaxed it for up to about eight steps at one k-point, with the channel's inner planes held, and lined up the two sides by the potentials at their atoms. The insulator's edges are medians over 6 cells of the glass alone, which PET-MAD quenched and r²SCAN relaxed. They are from PBE0 with 1/ε∞ of exact exchange, in one snapshot of PET-MAD's zero-point and 300 K vibrations. The channel's edges are HSE06's at r²SCAN's lattice, with the valence edge raised as spin–orbit coupling raises r²SCAN's. The code is our DFT code, but for the channel's lattice and spin–orbit shift and the glass's ε∞, which are VASP's.", "check_against_measurements": {"summary": "This method failed its check, against internal photoemission from one group on 12 channels and photoemission from seven groups on silicon. Between channels, a change in the insulator's conduction edge over the channel's valence edge was 0.68 eV off (root mean square), where 0.5 was allowed and predicting no change gives 0.70. A change of insulator was 0.69 eV off for electrons, against 0.64, and 0.87 for holes, against 0.92. Without silica, both were about twice as far off as predicting no change. Against internal photoemission, the conduction edges of insulators other than silica lay 0.5 eV too low on silicon, on average, and 0.5 eV too high on germanium. Barriers for holes were 0.7 eV too high on average, and Al₂O₃'s and HfO₂'s on silicon 0.9 to 2.3 eV too high. Nine of the alloy channels weren't compared, SiGe among them. The channel's gap, which the barrier for electrons subtracts, is unchecked, as are the density, the permittivity and the bonds.", "properties": {}}, "caveats": ["The potential feels no long-range field, and it sets where the ions near the interface end up, and so the interface's dipole. Melting eight pairs again in r²SCAN moved their mean barriers by up to 0.7 eV, and the standard errors leave that out.", "A stack has a gap if r²SCAN gives it over 0.3 eV at its one k-point. The others are averaged in, and the mean is unsound if they are the majority.", "By our own rule, a cell is partly crystallised if its cations' strongest Bragg peak is over half a perfect crystal's. Glassy ones have 0.15 to 0.4 of it, and some lie between.", "The hybrid's gaps of these glasses can miss those of real films by about 2 eV either way. Silica's is 9.9 eV against a measured 8.9 (Afanas'ev and Stesmans, 2000)."], "caution": "Some of these results are doubtful; see the notes after them.", "this_stack": {"electron_barrier_ev": 2.551, "hole_barrier_ev": 3.69, "r2scan_gap_at_one_k_point_ev": 1.006}, "mean_of_all_stacks": {"electron_barrier_ev": 2.535, "hole_barrier_ev": 3.706, "percent_with_a_gap": 100.0}, "partly_crystallised": false, "strongest_bragg_peak_of_the_cations": 0.176, "mean_atom_of_the_channel_faces": {"bonds_to_insulator_anions": 2.312, "bonds_to_insulator_cations": 0.25, "bonds_along_the_face": 0.0, "share_with_under_four_bonds": 0.062}, "largest_force_left_ev_angstrom": 0.072, "quench_ps": 13.8, "structure_from_learned_potential": {"lattice_angstrom": [[12.697, 0.0, 0.0], [0.0, 12.697, 0.0], [0.0, 0.0, 34.573]], "sites_fractional": [["Ga", 0.9941, 0.9559, 0.4453], ["In", 0.2449, 0.2111, 0.4568], ["Ga", 0.0219, 0.5454, 0.4613], ["In", 0.2776, 0.6441, 0.4654], ["Ga", 0.5025, 0.0371, 0.4598], ["In", 0.7418, 0.1605, 0.4465], ["Ga", 0.5728, 0.4764, 0.4617], ["In", 0.774, 0.7697, 0.4571], ["Sb", 0.1188, 0.3766, 0.4213], ["Sb", 0.3849, 0.1212, 0.4052], ["Sb", 0.1433, 0.8398, 0.4152], ["Sb", 0.4261, 0.5984, 0.4104], ["Sb", 0.6414, 0.3434, 0.4109], ["Sb", 0.9082, 0.1053, 0.4006], ["Sb", 0.6088, 0.8783, 0.4193], ["Sb", 0.8919, 0.634, 0.4091], ["Ga", 0.0094, 0.2644, 0.3672], ["In", 0.2402, 0.9882, 0.3671], ["Ga", 0.009, 0.7567, 0.3655], ["In", 0.2535, 0.4972, 0.3701], ["Ga", 0.5013, 0.2532, 0.3652], ["In", 0.7409, 0.9905, 0.3666], ["Ga", 0.5033, 0.7553, 0.3681], ["In", 0.753, 0.4994, 0.3681], ["Sb", 0.1164, 0.125, 0.3214], ["Sb", 0.3836, 0.375, 0.3214], ["Sb", 0.1164, 0.625, 0.3214], ["Sb", 0.3836, 0.875, 0.3214], ["Sb", 0.6164, 0.125, 0.3214], ["Sb", 0.8836, 0.375, 0.3214], ["Sb", 0.6164, 0.625, 0.3214], ["Sb", 0.8836, 0.875, 0.3214], ["Ga", 0.0, 0.0, 0.2754], ["In", 0.25, 0.25, 0.2754], ["Ga", 0.0, 0.5, 0.2754], ["In", 0.25, 0.75, 0.2754], ["Ga", 0.5, 0.0, 0.2754], ["In", 0.75, 0.25, 0.2754], ["Ga", 0.5, 0.5, 0.2754], ["In", 0.75, 0.75, 0.2754], ["Sb", 0.1164, 0.375, 0.2295], ["Sb", 0.3836, 0.125, 0.2295], ["Sb", 0.1164, 0.875, 0.2295], ["Sb", 0.3836, 0.625, 0.2295], ["Sb", 0.6164, 0.375, 0.2295], ["Sb", 0.8836, 0.125, 0.2295], ["Sb", 0.6164, 0.875, 0.2295], ["Sb", 0.8836, 0.625, 0.2295], ["Ga", 0.0, 0.25, 0.1836], ["In", 0.25, 0.0, 0.1836], ["Ga", 0.0, 0.75, 0.1836], ["In", 0.25, 0.5, 0.1836], ["Ga", 0.5, 0.25, 0.1836], ["In", 0.75, 0.0, 0.1836], ["Ga", 0.5, 0.75, 0.1836], ["In", 0.75, 0.5, 0.1836], ["Sb", 0.1164, 0.125, 0.1377], ["Sb", 0.3836, 0.375, 0.1377], ["Sb", 0.1164, 0.625, 0.1377], ["Sb", 0.3836, 0.875, 0.1377], ["Sb", 0.6164, 0.125, 0.1377], ["Sb", 0.8836, 0.375, 0.1377], ["Sb", 0.6164, 0.625, 0.1377], ["Sb", 0.8836, 0.875, 0.1377], ["Ga", 0.0021, 0.9971, 0.0921], ["In", 0.2434, 0.2582, 0.0908], ["Ga", 0.9967, 0.5011, 0.089], ["In", 0.2463, 0.7494, 0.0913], ["Ga", 0.4885, 0.0134, 0.0964], ["In", 0.7573, 0.2485, 0.0886], ["Ga", 0.5028, 0.4954, 0.0912], ["In", 0.75, 0.7507, 0.0943], ["Sb", 0.1054, 0.3656, 0.0406], ["Sb", 0.3766, 0.1247, 0.0478], ["Sb", 0.1064, 0.8693, 0.045], ["Sb", 0.3654, 0.6021, 0.0493], ["Sb", 0.6208, 0.3717, 0.0407], ["Sb", 0.8911, 0.1138, 0.0432], ["Sb", 0.6131, 0.8894, 0.059], ["Sb", 0.8795, 0.6384, 0.0461], ["Ga", 0.0354, 0.1991, 0.9919], ["In", 0.2426, 0.9944, 0.9995], ["Ga", 0.9505, 0.786, 0.9927], ["In", 0.2399, 0.4734, 0.9887], ["Ga", 0.5306, 0.1997, 0.0012], ["In", 0.7381, 0.9865, 0.003], ["Ga", 0.4801, 0.7633, 0.0256], ["In", 0.7412, 0.5275, 0.9971], ["Ta", 0.4201, 0.9952, 0.7886], ["O", 0.3256, 0.4063, 0.5676], ["O", 0.7775, 0.6014, 0.6485], ["O", 0.9855, 0.0965, 0.6284], ["O", 0.5176, 0.0867, 0.7665], ["O", 0.5422, 0.0535, 0.906], ["O", 0.8229, 0.8527, 0.9801], ["O", 0.9983, 0.0226, 0.4927], ["Ta", 0.5598, 0.1991, 0.9022], ["Al", 0.0837, 0.2804, 0.8696], ["Ta", 0.3588, 0.4066, 0.5154], ["O", 0.6834, 0.6936, 0.5843], ["O", 0.22, 0.8481, 0.9594], ["O", 0.7241, 0.3615, 0.7703], ["O", 0.7123, 0.3102, 0.6307], ["O", 0.0577, 0.7337, 0.8171], ["O", 0.8654, 0.8637, 0.8251], ["O", 0.8616, 0.8302, 0.8998], ["O", 0.8814, 0.6999, 0.7788], ["O", 0.4677, 0.6636, 0.5854], ["O", 0.9597, 0.2049, 0.8685], ["O", 0.2831, 0.6242, 0.9638], ["Al", 0.8177, 0.738, 0.6585], ["Al", 0.5514, 0.1161, 0.7179], ["O", 0.3393, 0.0557, 0.5642], ["O", 0.4714, 0.037, 0.6179], ["O", 0.566, 0.0515, 0.9854], ["O", 0.9456, 0.8893, 0.7549], ["O", 0.896, 0.4632, 0.8995], ["O", 0.8694, 0.5917, 0.571], ["O", 0.0532, 0.8184, 0.8857], ["Al", 0.9459, 0.7204, 0.8966], ["O", 0.2129, 0.6581, 0.5646], ["O", 0.8592, 0.7787, 0.6112], ["O", 0.0243, 0.7746, 0.5535], ["Al", 0.0128, 0.7791, 0.772], ["O", 0.7205, 0.1952, 0.8985], ["O", 0.0951, 0.1254, 0.7679], ["O", 0.1066, 0.4733, 0.9505], ["Al", 0.949, 0.9129, 0.8614], ["Ta", 0.1887, 0.6811, 0.7285], ["O", 0.6937, 0.9076, 0.7823], ["Ta", 0.7471, 0.9844, 0.6729], ["O", 0.5621, 0.2527, 0.9518], ["O", 0.7879, 0.1374, 0.5752], ["Al", 0.606, 0.8004, 0.7856], ["O", 0.3726, 0.4304, 0.8161], ["Al", 0.328, 0.06, 0.6154], ["O", 0.9212, 0.0156, 0.8965], ["Ta", 0.8062, 0.5455, 0.5183], ["Ta", 0.9739, 0.521, 0.9425], ["Ta", 0.8856, 0.6185, 0.7326], ["Ta", 0.6843, 0.1383, 0.5371], ["O", 0.3584, 0.3287, 0.6691], ["O", 0.1144, 0.6439, 0.4867], ["O", 0.9174, 0.7067, 0.6915], ["O", 0.6428, 0.2792, 0.546], ["Al", 0.625, 0.3506, 0.7351], ["Al", 0.7409, 0.2482, 0.6764], ["O", 0.0514, 0.6529, 0.745], ["O", 0.7854, 0.0166, 0.726], ["O", 0.1661, 0.1368, 0.9747], ["O", 0.4299, 0.1095, 0.6921], ["O", 0.6059, 0.126, 0.4789], ["O", 0.4865, 0.8742, 0.8007], ["O", 0.0519, 0.6149, 0.8837], ["Ta", 0.3601, 0.4048, 0.624], ["O", 0.9473, 0.2646, 0.7847], ["Al", 0.1168, 0.8822, 0.9265], ["O", 0.8945, 0.4647, 0.9805], ["O", 0.7114, 0.6136, 0.9433], ["O", 0.7306, 0.4674, 0.5616], ["O", 0.3966, 0.9804, 0.4905], ["O", 0.2555, 0.7452, 0.8965], ["Ta", 0.0239, 0.9817, 0.6581], ["O", 0.2693, 0.5872, 0.7562], ["O", 0.4955, 0.452, 0.5051], ["O", 0.2956, 0.7323, 0.6235], ["O", 0.0066, 0.8988, 0.9564], ["O", 0.0621, 0.4109, 0.8565], ["O", 0.5756, 0.6494, 0.6694], ["O", 0.2673, 0.484, 0.4858], ["O", 0.0137, 0.1777, 0.5517], ["Al", 0.9249, 0.1142, 0.5818], ["O", 0.3792, 0.8742, 0.5603], ["O", 0.8006, 0.0436, 0.9488], ["O", 0.2529, 0.2127, 0.725], ["O", 0.6084, 0.8655, 0.9433], ["O", 0.3452, 0.2722, 0.4978], ["Al", 0.8679, 0.9727, 0.5123], ["O", 0.3186, 0.9542, 0.6496], ["Al", 0.0816, 0.0887, 0.5248], ["Al", 0.4857, 0.972, 0.5733], ["O", 0.7126, 0.8158, 0.6783], ["Ta", 0.4888, 0.9683, 0.9486], ["Ta", 0.7134, 0.8403, 0.5803], ["O", 0.9297, 0.4919, 0.4976], ["O", 0.4944, 0.3464, 0.6038], ["O", 0.4052, 0.8812, 0.9073], ["Al", 0.5824, 0.7739, 0.6932], ["Ta", 0.8622, 0.1494, 0.911], ["Ta", 0.3326, 0.746, 0.9437], ["O", 0.9426, 0.2154, 0.9488], ["Ta", 0.6068, 0.7147, 0.9478], ["O", 0.7295, 0.9452, 0.6191], ["O", 0.1793, 0.6259, 0.6785], ["O", 0.8758, 0.6526, 0.8576], ["O", 0.1935, 0.9707, 0.8975], ["Al", 0.2099, 0.9145, 0.7276], ["O", 0.3596, 0.0209, 0.8391], ["O", 0.1923, 0.3793, 0.7775], ["Ta", 0.0029, 0.1317, 0.8118], ["O", 0.538, 0.2713, 0.8518], ["Ta", 0.357, 0.726, 0.5614], ["O", 0.4746, 0.8428, 0.6694], ["O", 0.7681, 0.1223, 0.6594], ["O", 0.4146, 0.5289, 0.6401], ["Ta", 0.2031, 0.2332, 0.7744], ["O", 0.3772, 0.676, 0.5128], ["Al", 0.1334, 0.7235, 0.5278], ["O", 0.0318, 0.0004, 0.8334], ["Al", 0.2592, 0.4932, 0.7945], ["Al", 0.9472, 0.6952, 0.5871], ["Al", 0.7457, 0.5776, 0.5989], ["O", 0.8373, 0.2938, 0.7087], ["O", 0.0733, 0.8878, 0.6216], ["O", 0.8953, 0.9272, 0.6717], ["O", 0.6743, 0.7224, 0.8182], ["O", 0.7946, 0.093, 0.5012], ["O", 0.572, 0.0576, 0.5498], ["O", 0.5634, 0.7624, 0.7411], ["O", 0.8891, 0.4655, 0.8074], ["O", 0.4729, 0.6819, 0.9288], ["O", 0.1334, 0.2159, 0.8287], ["O", 0.1408, 0.9855, 0.5541], ["O", 0.3593, 0.056, 0.9553], ["O", 0.8599, 0.083, 0.8021], ["O", 0.4012, 0.2116, 0.9055], ["O", 0.5718, 0.8656, 0.577], ["O", 0.9296, 0.9807, 0.5616], ["O", 0.7622, 0.8933, 0.5333], ["Ta", 0.4462, 0.308, 0.8101], ["Al", 0.6774, 0.5554, 0.6828], ["Al", 0.3382, 0.8215, 0.6593], ["O", 0.958, 0.6736, 0.9474], ["Al", 0.5235, 0.6044, 0.6257], ["O", 0.3406, 0.2079, 0.7991], ["O", 0.1457, 0.817, 0.7551], ["Al", 0.8731, 0.9232, 0.9373], ["O", 0.0467, 0.6372, 0.6146], ["O", 0.1242, 0.9852, 0.6979], ["Ta", 0.8262, 0.9596, 0.7741], ["O", 0.2161, 0.5806, 0.8308], ["O", 0.1745, 0.2499, 0.906], ["O", 0.8073, 0.6863, 0.5069], ["O", 0.3118, 0.9754, 0.7538], ["O", 0.3058, 0.3238, 0.9675], ["O", 0.5119, 0.3322, 0.7645], ["O", 0.6218, 0.5102, 0.6159], ["Ta", 0.9522, 0.5087, 0.8515], ["Ta", 0.2806, 0.2065, 0.9386], ["O", 0.5956, 0.0053, 0.6896], ["O", 0.874, 0.8946, 0.4677], ["O", 0.6309, 0.2262, 0.7099], ["O", 0.2171, 0.4755, 0.6231], ["O", 0.7441, 0.6034, 0.7243], ["O", 0.2713, 0.8007, 0.7033], ["O", 0.9301, 0.4767, 0.7315], ["Al", 0.4676, 0.9869, 0.6651], ["Al", 0.8074, 0.7342, 0.8227], ["Ta", 0.1577, 0.699, 0.8524], ["Ta", 0.281, 0.9699, 0.524], ["Ta", 0.8654, 0.3576, 0.7567], ["Al", 0.0408, 0.9056, 0.5728], ["O", 0.2689, 0.1629, 0.6372], ["O", 0.2027, 0.0887, 0.4971], ["O", 0.4208, 0.8416, 0.9813], ["O", 0.7003, 0.5151, 0.4819], ["O", 0.5885, 0.6897, 0.9993], ["Al", 0.3226, 0.1986, 0.6812], ["O", 0.247, 0.8214, 0.832], ["Ta", 0.6362, 0.3681, 0.5917], ["O", 0.2206, 0.8279, 0.5157], ["Ta", 0.1864, 0.6166, 0.6235], ["Ta", 0.3006, 0.9118, 0.8692], ["O", 0.6388, 0.4318, 0.6962]]}, "structure_after_r2scan": {"lattice_angstrom": [[12.697, 0.0, 0.0], [0.0, 12.697, 0.0], [0.0, 0.0, 34.573]], "sites_fractional": [["Ga", 0.9876, 0.9604, 0.443], ["In", 0.2424, 0.2072, 0.4557], ["Ga", 0.0215, 0.5418, 0.463], ["In", 0.2828, 0.6233, 0.4698], ["Ga", 0.494, 0.0378, 0.4602], ["In", 0.7376, 0.1679, 0.4463], ["Ga", 0.5721, 0.4724, 0.4702], ["In", 0.7737, 0.7675, 0.4566], ["Sb", 0.1168, 0.3741, 0.4223], ["Sb", 0.3822, 0.12, 0.4037], ["Sb", 0.14, 0.8413, 0.4173], ["Sb", 0.4242, 0.592, 0.4117], ["Sb", 0.6361, 0.3496, 0.4142], ["Sb", 0.8997, 0.1083, 0.3993], ["Sb", 0.6035, 0.8748, 0.4214], ["Sb", 0.8945, 0.6328, 0.4096], ["Ga", 0.0085, 0.2628, 0.3667], ["In", 0.2375, 0.9844, 0.367], ["Ga", 0.0099, 0.7572, 0.3657], ["In", 0.2514, 0.4946, 0.3704], ["Ga", 0.5012, 0.2539, 0.3656], ["In", 0.7356, 0.9845, 0.3669], ["Ga", 0.4993, 0.7525, 0.3691], ["In", 0.753, 0.499, 0.369], ["Sb", 0.1164, 0.125, 0.3214], ["Sb", 0.3836, 0.375, 0.3214], ["Sb", 0.1164, 0.625, 0.3214], ["Sb", 0.3836, 0.875, 0.3214], ["Sb", 0.6164, 0.125, 0.3214], ["Sb", 0.8836, 0.375, 0.3214], ["Sb", 0.6164, 0.625, 0.3214], ["Sb", 0.8836, 0.875, 0.3214], ["Ga", 0.0, 0.0, 0.2754], ["In", 0.25, 0.25, 0.2754], ["Ga", 0.0, 0.5, 0.2754], ["In", 0.25, 0.75, 0.2754], ["Ga", 0.5, 0.0, 0.2754], ["In", 0.75, 0.25, 0.2754], ["Ga", 0.5, 0.5, 0.2754], ["In", 0.75, 0.75, 0.2754], ["Sb", 0.1164, 0.375, 0.2295], ["Sb", 0.3836, 0.125, 0.2295], ["Sb", 0.1164, 0.875, 0.2295], ["Sb", 0.3836, 0.625, 0.2295], ["Sb", 0.6164, 0.375, 0.2295], ["Sb", 0.8836, 0.125, 0.2295], ["Sb", 0.6164, 0.875, 0.2295], ["Sb", 0.8836, 0.625, 0.2295], ["Ga", 0.0, 0.25, 0.1836], ["In", 0.25, 0.0, 0.1836], ["Ga", 0.0, 0.75, 0.1836], ["In", 0.25, 0.5, 0.1836], ["Ga", 0.5, 0.25, 0.1836], ["In", 0.75, 0.0, 0.1836], ["Ga", 0.5, 0.75, 0.1836], ["In", 0.75, 0.5, 0.1836], ["Sb", 0.1164, 0.125, 0.1377], ["Sb", 0.3836, 0.375, 0.1377], ["Sb", 0.1164, 0.625, 0.1377], ["Sb", 0.3836, 0.875, 0.1377], ["Sb", 0.6164, 0.125, 0.1377], ["Sb", 0.8836, 0.375, 0.1377], ["Sb", 0.6164, 0.625, 0.1377], ["Sb", 0.8836, 0.875, 0.1377], ["Ga", 0.9989, 0.9998, 0.092], ["In", 0.2393, 0.2622, 0.0906], ["Ga", 0.9922, 0.5045, 0.089], ["In", 0.2419, 0.7518, 0.0909], ["Ga", 0.4845, 0.0175, 0.0966], ["In", 0.7534, 0.2543, 0.0885], ["Ga", 0.5003, 0.4973, 0.0912], ["In", 0.7458, 0.7549, 0.0944], ["Sb", 0.1002, 0.3709, 0.0401], ["Sb", 0.3722, 0.1284, 0.0472], ["Sb", 0.1015, 0.8733, 0.0435], ["Sb", 0.3636, 0.6053, 0.048], ["Sb", 0.6175, 0.3766, 0.0392], ["Sb", 0.8875, 0.1187, 0.043], ["Sb", 0.6078, 0.8941, 0.0581], ["Sb", 0.8763, 0.6444, 0.0449], ["Ga", 0.0286, 0.2059, 0.9916], ["In", 0.2371, 0.0016, 0.999], ["Ga", 0.9451, 0.7948, 0.9915], ["In", 0.2352, 0.4824, 0.989], ["Ga", 0.5247, 0.208, 0.0011], ["In", 0.7337, 0.9941, 0.0032], ["Ga", 0.4727, 0.7704, 0.0252], ["In", 0.7369, 0.5338, 0.9964], ["Ta", 0.4135, 0.9953, 0.787], ["O", 0.3084, 0.3567, 0.5688], ["O", 0.7533, 0.6126, 0.6467], ["O", 0.9701, 0.0896, 0.6277], ["O", 0.5128, 0.0866, 0.7656], ["O", 0.5362, 0.063, 0.9058], ["O", 0.8168, 0.8605, 0.979], ["O", 0.9864, 0.0296, 0.4902], ["Ta", 0.5509, 0.2091, 0.9018], ["Al", 0.0757, 0.2878, 0.8692], ["Ta", 0.3594, 0.384, 0.5192], ["O", 0.6976, 0.6905, 0.57], ["O", 0.2119, 0.86, 0.9579], ["O", 0.7144, 0.3674, 0.7687], ["O", 0.7029, 0.317, 0.6312], ["O", 0.0511, 0.7338, 0.8151], ["O", 0.8553, 0.8685, 0.8233], ["O", 0.854, 0.8378, 0.8983], ["O", 0.8758, 0.7036, 0.777], ["O", 0.4665, 0.6821, 0.587], ["O", 0.9537, 0.2099, 0.867], ["O", 0.2724, 0.6383, 0.9646], ["Al", 0.8061, 0.7441, 0.6574], ["Al", 0.551, 0.119, 0.7179], ["O", 0.3078, 0.0724, 0.5654], ["O", 0.4696, 0.0461, 0.6163], ["O", 0.5599, 0.0607, 0.9849], ["O", 0.9394, 0.8916, 0.7535], ["O", 0.8873, 0.4715, 0.8983], ["O", 0.8706, 0.5826, 0.5748], ["O", 0.0456, 0.8247, 0.8841], ["Al", 0.9378, 0.7275, 0.8955], ["O", 0.2214, 0.6416, 0.5648], ["O", 0.857, 0.7728, 0.61], ["O", 0.0239, 0.763, 0.5552], ["Al", 0.0083, 0.7809, 0.7699], ["O", 0.714, 0.2046, 0.8984], ["O", 0.0901, 0.1316, 0.7685], ["O", 0.1018, 0.485, 0.9506], ["Al", 0.9373, 0.9191, 0.8602], ["Ta", 0.1855, 0.6871, 0.7263], ["O", 0.6867, 0.9106, 0.7792], ["Ta", 0.7402, 0.9855, 0.6698], ["O", 0.5546, 0.2614, 0.9514], ["O", 0.7753, 0.1318, 0.5735], ["Al", 0.5984, 0.8034, 0.7821], ["O", 0.3687, 0.4425, 0.8151], ["Al", 0.3309, 0.0848, 0.6144], ["O", 0.9092, 0.0229, 0.8946], ["Ta", 0.8098, 0.554, 0.5211], ["Ta", 0.9693, 0.53, 0.941], ["Ta", 0.8762, 0.6218, 0.7309], ["Ta", 0.6713, 0.1358, 0.5355], ["O", 0.364, 0.352, 0.6768], ["O", 0.1194, 0.637, 0.489], ["O", 0.9066, 0.7048, 0.6883], ["O", 0.6261, 0.2738, 0.5482], ["Al", 0.6143, 0.3564, 0.7338], ["Al", 0.735, 0.2507, 0.6753], ["O", 0.045, 0.6596, 0.7403], ["O", 0.7814, 0.0172, 0.7233], ["O", 0.1583, 0.1427, 0.9739], ["O", 0.4284, 0.1199, 0.6923], ["O", 0.5985, 0.1286, 0.4785], ["O", 0.4785, 0.8732, 0.7985], ["O", 0.0426, 0.6216, 0.8832], ["Ta", 0.3382, 0.3818, 0.6246], ["O", 0.9392, 0.2696, 0.7836], ["Al", 0.1091, 0.8917, 0.9248], ["O", 0.8894, 0.4737, 0.9787], ["O", 0.7028, 0.619, 0.9428], ["O", 0.7244, 0.4651, 0.5632], ["O", 0.3846, 0.9873, 0.4912], ["O", 0.2499, 0.7559, 0.8953], ["Ta", 0.0106, 0.9762, 0.6573], ["O", 0.264, 0.5991, 0.7571], ["O", 0.4943, 0.4439, 0.5136], ["O", 0.2857, 0.7444, 0.6208], ["O", 0.9988, 0.9079, 0.9543], ["O", 0.0537, 0.4184, 0.8561], ["O", 0.5483, 0.6498, 0.6685], ["O", 0.2693, 0.4687, 0.4923], ["O", 0.0014, 0.1708, 0.5522], ["Al", 0.9111, 0.1055, 0.5807], ["O", 0.3867, 0.8882, 0.5617], ["O", 0.7937, 0.0517, 0.9483], ["O", 0.2467, 0.2197, 0.725], ["O", 0.5996, 0.8726, 0.9433], ["O", 0.3587, 0.2603, 0.493], ["Al", 0.859, 0.9759, 0.509], ["O", 0.3095, 0.9781, 0.6481], ["Al", 0.0713, 0.0887, 0.523], ["Al", 0.5004, 0.9606, 0.5779], ["O", 0.6946, 0.8183, 0.6736], ["Ta", 0.4834, 0.978, 0.9481], ["Ta", 0.725, 0.8368, 0.577], ["O", 0.9261, 0.4896, 0.4988], ["O", 0.4837, 0.3527, 0.6067], ["O", 0.3983, 0.8902, 0.9069], ["Al", 0.5637, 0.7793, 0.689], ["Ta", 0.8535, 0.1568, 0.9108], ["Ta", 0.3253, 0.7571, 0.9437], ["O", 0.936, 0.2223, 0.9481], ["Ta", 0.5992, 0.7211, 0.9476], ["O", 0.7447, 0.9469, 0.6162], ["O", 0.1936, 0.622, 0.6778], ["O", 0.8677, 0.6601, 0.8561], ["O", 0.1857, 0.9791, 0.8952], ["Al", 0.1992, 0.9216, 0.7265], ["O", 0.3552, 0.0228, 0.8373], ["O", 0.1862, 0.3894, 0.7773], ["Ta", 0.9947, 0.1378, 0.8117], ["O", 0.5296, 0.281, 0.8514], ["Ta", 0.3536, 0.7366, 0.5613], ["O", 0.4581, 0.8554, 0.6673], ["O", 0.76, 0.1249, 0.658], ["O", 0.3727, 0.5322, 0.6273], ["Ta", 0.1955, 0.2429, 0.7746], ["O", 0.3817, 0.6795, 0.514], ["Al", 0.1369, 0.7132, 0.5313], ["O", 0.0216, 0.0053, 0.8323], ["Al", 0.2545, 0.5029, 0.7944], ["Al", 0.952, 0.684, 0.5905], ["Al", 0.7312, 0.5788, 0.5973], ["O", 0.8304, 0.2971, 0.7078], ["O", 0.0627, 0.886, 0.6202], ["O", 0.8843, 0.9152, 0.6714], ["O", 0.6672, 0.7242, 0.8142], ["O", 0.7863, 0.0974, 0.5001], ["O", 0.5659, 0.0436, 0.547], ["O", 0.5544, 0.7689, 0.7373], ["O", 0.8788, 0.4693, 0.807], ["O", 0.464, 0.69, 0.9294], ["O", 0.1256, 0.2253, 0.8281], ["O", 0.1249, 0.9788, 0.5496], ["O", 0.3526, 0.0635, 0.9546], ["O", 0.8529, 0.0876, 0.7992], ["O", 0.3936, 0.2184, 0.9055], ["O", 0.584, 0.858, 0.5867], ["O", 0.9172, 0.9706, 0.5594], ["O", 0.7486, 0.8959, 0.5288], ["Ta", 0.4391, 0.3179, 0.8099], ["Al", 0.6584, 0.5658, 0.6826], ["Al", 0.3209, 0.8394, 0.6552], ["O", 0.9502, 0.6821, 0.9464], ["Al", 0.4944, 0.5984, 0.6252], ["O", 0.3315, 0.2191, 0.7996], ["O", 0.1397, 0.8221, 0.7541], ["Al", 0.8649, 0.9314, 0.936], ["O", 0.0594, 0.6318, 0.616], ["O", 0.1123, 0.9892, 0.6963], ["Ta", 0.8201, 0.9628, 0.7721], ["O", 0.2095, 0.5863, 0.8317], ["O", 0.1662, 0.259, 0.9058], ["O", 0.8309, 0.6896, 0.5054], ["O", 0.3047, 0.979, 0.752], ["O", 0.2978, 0.3304, 0.9673], ["O", 0.5035, 0.3332, 0.7635], ["O", 0.6022, 0.5183, 0.6127], ["Ta", 0.9436, 0.5156, 0.8506], ["Ta", 0.2719, 0.2139, 0.9385], ["O", 0.5894, 0.0102, 0.6874], ["O", 0.8673, 0.898, 0.465], ["O", 0.626, 0.2314, 0.709], ["O", 0.1978, 0.4525, 0.6239], ["O", 0.7342, 0.6109, 0.7227], ["O", 0.2566, 0.8127, 0.6993], ["O", 0.9207, 0.4806, 0.7306], ["Al", 0.459, 0.9982, 0.6645], ["Al", 0.7996, 0.7383, 0.8204], ["Ta", 0.1505, 0.7063, 0.8516], ["Ta", 0.2752, 0.976, 0.5271], ["Ta", 0.8557, 0.3618, 0.7559], ["Al", 0.0311, 0.8979, 0.5708], ["O", 0.2992, 0.2068, 0.6348], ["O", 0.194, 0.0917, 0.4969], ["O", 0.411, 0.8511, 0.9817], ["O", 0.6956, 0.5283, 0.4869], ["O", 0.5826, 0.6981, 0.999], ["Al", 0.3313, 0.2198, 0.6852], ["O", 0.2374, 0.827, 0.8306], ["Ta", 0.6251, 0.3715, 0.5916], ["O", 0.2273, 0.8207, 0.5265], ["Ta", 0.1993, 0.6003, 0.6229], ["Ta", 0.2931, 0.9162, 0.8684], ["O", 0.6221, 0.4422, 0.6962]]}, "definitions": "The barrier for holes is the channel's valence edge less the insulator's, and that for electrons is the insulator's conduction edge less the channel's. By our own rule, the glass's valence edge passes over one filled level for every 20 anions, which in oxides usually puts it 0.2 to 0.7 eV under the highest, and with nitrogen can put it further. Its conduction edge passes over up to as many empty levels that are spread over fewer than ten atoms.", "notes_on_the_results": {"caveats": ["The channel has next to no gap in this calculation, and any that the real one has would lower the barrier for electrons."]}, "run_times": ["r²SCAN and HSE06 on the channel's crystal in our DFT code (8 atoms): 296 s on 16 vCPUs (Intel Xeon).", "melt, quench and vibrations of the glass with PET-MAD, 6 runs (108 atoms): 1,697 to 1,790 s each on 4 vCPUs (AMD EPYC).", "r²SCAN relaxation of the glass in our DFT code, 6 runs (108 atoms): 125 to 575 s each on 16 vCPUs (AMD EPYC).", "levels of the glass in our DFT code, once with HSE06 and twice with dielectric-dependent PBE0, 6 runs (108 atoms): 189 to 618 s each on 16 vCPUs (AMD EPYC, Intel Xeon).", "melt and quench of the insulator on the channel with PET-MAD, 10 runs (274 atoms): 667 to 1,857 s each on 16 vCPUs (AMD EPYC, Intel Xeon).", "r²SCAN relaxation of the stack in our DFT code, 10 runs (274 atoms): 377 to 624 s each on 16 vCPUs (AMD EPYC, Intel Xeon)."]}